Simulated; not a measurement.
{"formula": "Bi2Se2S", "space_group": "Pnma", "property": "point defect", "of": {"defect": "interstitial H"}, "method": {"name": "HSE06 supercell at one k-point, with the atoms held where r²SCAN+rVV10 left them after a search in PBEsol, and corrected for its size", "program": "VASP 6.6.1, with our DFT code for the band gap and the permittivities, and pydefect 0.10.1 for the correction", "known_error": "Hydrogen's levels were 0.09 eV from measured ones on average in eight semiconductors."}, "notes": ["Charges from +1 to −1 were calculated, in a supercell of 60 atoms whose images lie 11.4 Å apart. There, at one mean-value k-point, away from Γ, VASP relaxed eleven defect structures with PBEsol, and then, with r²SCAN+rVV10, the best at each charge that the defect held. A relaxation stops, often at its first step in the second functional, once it is predicted to gain under 4 meV more in the first or 8 meV in the second, and that gain is counted. One that runs out of steps may have up to 50 meV left. The size correction (after Kumagai and Oba) uses a static permittivity of 21 to 110 by axis.", "Only its likeliest places were calculated, so a lower one may have been missed. Only the nearest neighbours are listed, so longer bonds may be left out.", "The remaining notes are on the crystal's structure and ground state.", "Without spin–orbit coupling, the gap in r²SCAN+rVV10 of a compound of Pb, Bi or Po can be far wider than the real one, as it is in PbTe and Bi₂Te₃.", "With spin–orbit coupling a gap in r²SCAN+rVV10 is usually too narrow, so it needn't be nearer the real one than the gap without."], "caution": "Some of these results are doubtful; see the notes after them.", "values": {"host_band_gap_eV": 1.54, "stable_charges": [1, -1], "further_charges_may_be_stable": true, "transition_levels": [{"charges": "+1/-1", "above_valence_band_eV": 1.45, "below_conduction_band_eV": 0.09}]}, "structure": {"cell": {"a": 11.651, "b": 4.084, "c": 11.366}, "sites": [["Bi", "4c", 0.0131, 0.25, 0.1656], ["Bi", "4c", 0.3387, 0.25, 0.9627], ["Se", "4c", 0.0526, 0.25, 0.6337], ["Se", "4c", 0.2217, 0.25, 0.2994], ["S", "4c", 0.3815, 0.25, 0.5546]], "relaxed_in": "r²SCAN+rVV10", "starting_structure": "a calculated one from the Materials Project"}, "ground_state": {"method": "r²SCAN+rVV10", "program": "our DFT code", "energy_above_hull_meV_per_atom": 9, "magnetic_order": "none"}, "notes_on_the_results": {"notes": ["VASP then ran HSE06 on two of the defect's structures and on the perfect cell, with the atoms held. Those are the states that were stable in r²SCAN or might become so, and the hybrid hasn't tested any other charge. The valence-band top is the perfect cell's highest level, moved by r²SCAN's step from its k-point to the true top, and the gap of 1.5 eV is HSE06's by our DFT code. These values leave out spin–orbit coupling, which narrows the ground state's gap by 0.47 eV.", "As the Fermi level rises through the gap, the defect's charge goes from +1 to −1. (+1/−1) lies 1.45 eV above the valence-band top and 0.09 eV below the conduction-band bottom. It takes more than one electron at once, but there the charge 0 lies 0.08 eV higher by a hydrogen-like estimate, so near that a negative U isn't shown.", "Counting from the valence-band top, the study from r²SCAN+rVV10's energies, in the same gap, has (+1/−1) at 1.34 eV.", "At a charge of +1, it has 1 S at 1.36 Å. At a charge of −1, it has 1 Bi at 1.92 Å.", "The level (+1/−1) lies so near the conduction-band bottom that the charge −1 may not be stable.", "The remaining notes are on the crystal's structure and ground state.", "The crystal lies 9 meV per atom above another structure of this formula, one built by analogy with a form of Bi₂Te₂S, in space group R-3m.", "The ground state's band edges weren't searched for again with spin–orbit coupling, so its gap with that may be too wide."]}, "run_times": {"this_property": ["Our DFT code, r²SCAN single point, 2 runs (20 atoms): 18 s (20 k-points) and 24 s (84 k-points) on 4 vCPUs.", "Our DFT code, r²SCAN single point with band energies, 3 runs (20 atoms, 20 k-points): from 26 s (bands at 24 k-points) to 33 s (bands at 18 k-points) on 4 vCPUs (Intel Xeon), summing to 91 s.", "Our DFT code, HSE06 single point with band energies (20 atoms, 32 k-points, bands at 4 k-points): 3.4 min on 32 vCPUs (AMD EPYC).", "Our DFT code, r²SCAN single point with band energies (20 atoms, 63 k-points, bands at 4 k-points): 36 s on 4 vCPUs (AMD EPYC).", "Our DFT code, r²SCAN DFPT Γ-point phonons, permittivity and Born charges with their ground state (20 atoms, 40 k-points, further k-points of its own for the field's response): 3.8 min on 16 vCPUs (AMD EPYC).", "pydefect, finite-size charge corrections, 13 runs: 2 to 4 s each on 4 vCPUs, summing to 47 s.", "Its runs, timed or not, include those on the perfect crystal, and the semilocal search for the defect's structures."]}}